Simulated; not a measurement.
{"formula": "Cs2Rb2CdP2", "space_group": "R-3m", "property": "relaxed structure and formation energy", "method": {"name": "r²SCAN+rVV10", "program": "dft"}, "notes": ["A learned potential took the relaxation's first steps, and DFT finished it. No distortion of lower symmetry was looked for, except any that an order of spins or orbitals brings, so the crystal may be unstable against one.", "The hull is built from a list of measured and predicted phases of these elements, in the same method. Most of those were relaxed by a learned potential and then loosely by DFT, which in a few left the potential's cell as it was.", "The formation energy is relative to bcc Cs, bcc Rb, hcp Cd and black P (measured enthalpies usually start from red P or else from white P, which lies higher).", "Our list of phases has no other structure of this formula, so none was compared."], "caution": "Some of these results are doubtful; see the notes after them.", "structure": {"cell": {"a": 6.104, "c": 27.223}, "sites": [["Cs", "6c", 0, 0, 0.3865], ["Rb", "6c", 0, 0, 0.2094], ["Cd", "3a", 0, 0, 0], ["P", "6c", 0, 0, 0.0879]], "relaxed_in": "r²SCAN+rVV10", "before_relaxation": {"source": "a calculated one from the Open Quantum Materials Database", "space_group": "R-3m", "cell": {"a": 6.13, "c": 27.65}, "sites": [["Cs", "6c", 0, 0, 0.3894], ["Rb", "6c", 0, 0, 0.2081], ["Cd", "3a", 0, 0, 0], ["P", "6c", 0, 0, 0.0878]]}}, "values": {"formation_energy_eV_per_atom": -0.443, "energy_above_hull_meV_per_atom": 10, "cohesive_energy_eV_per_atom": 2.11, "band_gap_eV": 0.99, "gap_is_direct": false, "least_direct_gap_eV": 1.24, "density_g_per_cm3": 3.47, "volume_Å3_per_atom": 41.82, "magnetic_order": "none", "dimensions_of_bonding": 3, "is_polar": false, "nearest_neighbours_Å": {"Cd–P": 2.39, "Rb–P": 3.31, "Cs–P": 3.65}, "neighbours": {"Cs": "3 P at 3.65 Å [CsP₃, with angles of 114°]", "Rb": "4 P (1 at 3.31 and 3 at 3.66 Å) [RbP₄ tetrahedron, uneven bonds, angles 106 to 113°]", "Cd": "2 P at 2.39 Å (180° apart)", "P": "1 Cd at 2.39 Å, 4 Rb (1 at 3.31 and 3 at 3.66 Å) and 3 Cs at 3.65 Å [PCdRb₄Cs₃ cube]"}, "shortest_distances_of_other_pairs_Å": {"Cs–Cd": 3.81}, "lowest_mixture_of_other_formulas": [{"formula": "Cs4CdP2", "space_group": "R-3m", "share_of_atoms": 0.5, "formation_energy_eV_per_atom": -0.472, "structure_is_by_analogy": true}, {"formula": "Rb4CdP2", "space_group": "R-3m", "share_of_atoms": 0.5, "formation_energy_eV_per_atom": -0.434, "structure_is_by_analogy": true}], "energy_above_that_mixture_meV_per_atom": 10}, "notes_on_the_results": {"notes": ["No moments survive from a start with parallel spins.", "The band gap is indirect, from the zone-boundary point k = (0.5, 0, 0.5) to Γ. The least direct gap lies at Γ. Here k is in the reciprocal axes of the conventional cell.", "At its size, the gap in r²SCAN+rVV10 is typically 20 to 40% too narrow, by our tests, and can be under half the real one."], "on_the_method": {"known_error": "On compounds with a large volume per atom in our tests, it missed measured formation enthalpies by 0.06 eV per atom and volumes by 1.7% on average. Its competing phases and elements may have used any of our builds. Put on one zero, their energies agreed within 0.13 meV per atom in nine of ten, but about one magnetic run in fifty ended in another state."}}, "run_times": {"relaxation_and_ground_state": ["The learned potential PET-MAD, first guess at the structure, which DFT may not use (7 atoms): 15 s on 4 vCPUs (Intel Xeon).", "r²SCAN+rVV10 single point, 2 runs (7 atoms): 13 s (200 k-points) and 18 s (32 k-points, spin-polarised) on 4 vCPUs (Intel Xeon).", "r²SCAN+rVV10 relaxation, 2 runs (7 atoms): 10 s (108 k-points, 6 steps) and 11 s (196 k-points, 2 steps) on 16 vCPUs (Intel Xeon).", "r²SCAN+rVV10 single point with band energies, 2 runs (7 atoms, 32 k-points): 11 s (bands at 19 k-points) and 17 s (bands at 40 k-points) on 4 vCPUs (Intel Xeon).", "Together these used 11 vCPU-minutes."]}}